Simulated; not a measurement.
{"series": "C2H5* + O* → CH3CH* + OH*, on the clean faces of conductors", "what_changes": "the face", "about": "These values are gathered from the members' own records, and the series may have further members that aren't given here. A pair of members is compared in the methods that have both. The methods disagree on it if two put it in opposite orders, each by more than any stated margin, and it's otherwise too close to tell if one is within that margin. Signs are counted likewise. A percentage is null where the mean size is within the margin. Agreement between methods doesn't show that they're right.", "quantities": [{"quantity": "the reaction's energy, in eV", "methods_and_checks": ["Plane-wave PAW DFT. rev-vdW-DF2 made the structures and vibrations, from starts that learned potentials proposed, and r²SCAN+rVV10, optB88-vdW and RPBE are single points on those structures. optB88-vdW is close kin to rev-vdW-DF2, so their agreement shows little, and RPBE has no dispersion, so it binds large fragments too weakly. A star marks what is adsorbed. Each fragment is alone in its cell on a clean face, where a film that grows is crowded and rough. Energies are electronic, with no zero-point energy unless they say so. Against 9 binding energies of H, O and small molecules on Ru, Rh and Ir, derived from measurements, the mean absolute error was 0.33 eV (29% of the mean size) in rev-vdW-DF2, 0.49 (43%) in r²SCAN+rVV10, 0.33 (29%) in optB88-vdW and 0.29 (25%) in RPBE. In rev-vdW-DF2, all of them were too strong. RPBE's error is mostly that of NH₃ and two alkanes, which it binds too weakly or not at all. In rev-vdW-DF2, 7 differences between them of over 0.2 eV (0.61 on average) were 25% off, and 100% had the right sign. So rev-vdW-DF2 missed our pass mark (0.2 eV and 25%, with differences under 50% off and 85% right in sign). Trends between faces are barely tested. No measured case had a halogen, a precursor or a large ligand, or was on Mo or a compound."], "members": [{"member": "Co(0001)", "rev-vdW-DF2": 0.12, "r²SCAN+rVV10": 0.25, "optB88-vdW": 0.13, "RPBE": 0.08}, {"member": "Cu(111)", "rev-vdW-DF2": 0.07, "r²SCAN+rVV10": 0.03, "optB88-vdW": 0.13, "RPBE": 0.16}, {"member": "Ir(100)", "rev-vdW-DF2": -0.52, "r²SCAN+rVV10": -0.62, "optB88-vdW": -0.45, "RPBE": -0.44}, {"member": "Ir(111)", "rev-vdW-DF2": 0.1, "r²SCAN+rVV10": 0.05, "optB88-vdW": 0.18, "RPBE": 0.19}, {"member": "Ir(211)", "rev-vdW-DF2": -0.23, "r²SCAN+rVV10": -0.24, "optB88-vdW": -0.24, "RPBE": -0.25}, {"member": "Mo(110)", "rev-vdW-DF2": 0.77, "r²SCAN+rVV10": 0.79, "optB88-vdW": 0.79, "RPBE": 0.82}, {"member": "Mo(111)", "rev-vdW-DF2": 0.59, "r²SCAN+rVV10": 0.66, "optB88-vdW": 0.58, "RPBE": 0.33}, {"member": "Mo(321)", "rev-vdW-DF2": 0.72, "r²SCAN+rVV10": 0.73, "optB88-vdW": 0.78, "RPBE": 0.76}, {"member": "Ni(111)", "rev-vdW-DF2": -0.05, "r²SCAN+rVV10": -0.12, "optB88-vdW": -0.03, "RPBE": -0.01}, {"member": "Pt(111)", "rev-vdW-DF2": 0.02, "r²SCAN+rVV10": 0.02, "optB88-vdW": 0.09, "RPBE": 0.08}, {"member": "Rh(100)", "rev-vdW-DF2": -0.35, "r²SCAN+rVV10": -0.39, "optB88-vdW": -0.27, "RPBE": -0.37}, {"member": "Rh(111)", "rev-vdW-DF2": -0.08, "r²SCAN+rVV10": -0.18, "optB88-vdW": 0.07, "RPBE": 0.09}, {"member": "Rh(211)", "rev-vdW-DF2": -0.32, "r²SCAN+rVV10": -0.36, "optB88-vdW": -0.32, "RPBE": -0.3}, {"member": "Ru(0001)", "rev-vdW-DF2": 0.28, "r²SCAN+rVV10": 0.31, "optB88-vdW": 0.31, "RPBE": 0.28}, {"member": "Ru(10-11)", "rev-vdW-DF2": 0.09, "r²SCAN+rVV10": 0.05, "optB88-vdW": 0.12, "RPBE": 0.1}, {"member": "Ru(10-15)", "rev-vdW-DF2": 0.17, "r²SCAN+rVV10": 0.2, "optB88-vdW": 0.12, "RPBE": 0.1}, {"member": "W(110)", "rev-vdW-DF2": 0.8, "r²SCAN+rVV10": 0.83, "optB88-vdW": 0.82, "RPBE": 0.85}], "agreement": {"margin": 0.05, "all methods but RPBE": {"on_each_member's_sign": {"agree": 11, "disagree": 1, "too_close_to_tell": 5}, "on_each_pair's_order": {"agree": 112, "disagree": 2, "too_close_to_tell": 22}}, "all methods": {"on_each_member's_sign": {"agree": 11, "disagree": 1, "too_close_to_tell": 5}, "on_each_pair's_order": {"agree": 109, "disagree": 5, "too_close_to_tell": 22}}, "r²SCAN+rVV10 against rev-vdW-DF2": {"on_each_member's_sign": {"agree": 12, "disagree": 0, "too_close_to_tell": 5}, "on_each_pair's_order": {"agree": 122, "disagree": 0, "too_close_to_tell": 14}, "mean_difference": -0.01, "mean_absolute_difference_as_percent_of_the_mean_size": 15.3, "mean_absolute_difference_in_changes_between_members_as_percent_of_their_mean_size": 14.9}, "optB88-vdW against rev-vdW-DF2": {"on_each_member's_sign": {"agree": 14, "disagree": 1, "too_close_to_tell": 2}, "on_each_pair's_order": {"agree": 113, "disagree": 1, "too_close_to_tell": 22}, "mean_difference": 0.0371, "mean_absolute_difference_as_percent_of_the_mean_size": 14.6, "mean_absolute_difference_in_changes_between_members_as_percent_of_their_mean_size": 11.5}, "RPBE against rev-vdW-DF2": {"on_each_member's_sign": {"agree": 14, "disagree": 1, "too_close_to_tell": 2}, "on_each_pair's_order": {"agree": 112, "disagree": 2, "too_close_to_tell": 22}, "mean_difference": 0.0171, "mean_absolute_difference_as_percent_of_the_mean_size": 21.0, "mean_absolute_difference_in_changes_between_members_as_percent_of_their_mean_size": 20.6}}}, {"quantity": "the barrier, as the rise from the reactants to the highest of them, the top and the products, in eV", "methods_and_checks": ["Plane-wave PAW DFT. rev-vdW-DF2 made the structures and vibrations, from starts that learned potentials proposed, and r²SCAN+rVV10, optB88-vdW and RPBE are single points on those structures. optB88-vdW is close kin to rev-vdW-DF2, so their agreement shows little, and RPBE has no dispersion, so it binds large fragments too weakly. A star marks what is adsorbed. Each fragment is alone in its cell on a clean face, where a film that grows is crowded and rough. Energies are electronic, with no zero-point energy unless they say so. Against 15 barriers of small molecules on Ru, Rh, Ir and NiAl, derived from measurements (three are those of functionals that match molecular beams, one of them RPBE), the mean absolute error was 0.41 eV (46% of the mean size) in rev-vdW-DF2, 0.50 (55%) in r²SCAN+rVV10, 0.35 (39%) in optB88-vdW and 0.16 (18%) in RPBE. On average rev-vdW-DF2 put the 7 from the gas 0.56 eV (77%) too low, the 5 splittings on the surface 0.29 eV (31%) too low and the 3 recombinations 0.28 eV (22%) too high. In rev-vdW-DF2, 29 differences between them of over 0.2 eV (0.87 on average) were 58% off, and 86% had the right sign. So rev-vdW-DF2 missed our pass mark (0.2 eV and 25%, with differences under 50% off and 85% right in sign). RPBE met it. Trends between faces are barely tested. No measured case had a halogen, a precursor or a large ligand, or was on Mo or a silicide."], "members": [{"member": "Co(0001)", "rev-vdW-DF2": 1.15, "r²SCAN+rVV10": 1.24, "optB88-vdW": 1.19, "RPBE": 1.1}, {"member": "Cu(111)", "rev-vdW-DF2": 1.08, "r²SCAN+rVV10": 1.14, "optB88-vdW": 1.16, "RPBE": 1.14}, {"member": "Ir(100)", "rev-vdW-DF2": 0.59, "r²SCAN+rVV10": 0.56, "optB88-vdW": 0.73, "RPBE": 0.73}, {"member": "Ir(111)", "rev-vdW-DF2": 1.17, "r²SCAN+rVV10": 1.27, "optB88-vdW": 1.24, "RPBE": 1.23}, {"member": "Ir(211)", "rev-vdW-DF2": 1.54, "r²SCAN+rVV10": 1.74, "optB88-vdW": 1.51, "RPBE": 1.47}, {"member": "Mo(110)", "rev-vdW-DF2": 1.34, "r²SCAN+rVV10": 1.41, "optB88-vdW": 1.4, "RPBE": 1.41}, {"member": "Mo(111)", "rev-vdW-DF2": 1.13, "r²SCAN+rVV10": 1.25, "optB88-vdW": 1.18, "RPBE": 0.96}, {"member": "Mo(321)", "rev-vdW-DF2": 1.27, "r²SCAN+rVV10": 1.39, "optB88-vdW": 1.39, "RPBE": 1.55}, {"member": "Ni(111)", "rev-vdW-DF2": 1.18, "r²SCAN+rVV10": 1.16, "optB88-vdW": 1.23, "RPBE": 1.21}, {"member": "Pt(111)", "rev-vdW-DF2": 1.29, "r²SCAN+rVV10": 1.43, "optB88-vdW": 1.37, "RPBE": 1.37}, {"member": "Rh(100)", "rev-vdW-DF2": 0.83, "r²SCAN+rVV10": 0.94, "optB88-vdW": 0.89, "RPBE": 0.84}, {"member": "Rh(111)", "rev-vdW-DF2": 1.29, "r²SCAN+rVV10": 1.32, "optB88-vdW": 1.42, "RPBE": 1.44}, {"member": "Rh(211)", "rev-vdW-DF2": 1.15, "r²SCAN+rVV10": 1.13, "optB88-vdW": 1.25, "RPBE": 1.57}, {"member": "Ru(0001)", "rev-vdW-DF2": 1.36, "r²SCAN+rVV10": 1.45, "optB88-vdW": 1.43, "RPBE": 1.38}, {"member": "Ru(10-11)", "rev-vdW-DF2": 1.22, "r²SCAN+rVV10": 1.3, "optB88-vdW": 1.27, "RPBE": 1.28}, {"member": "Ru(10-15)", "rev-vdW-DF2": 1.55, "r²SCAN+rVV10": 1.68, "optB88-vdW": 1.61, "RPBE": 1.81}, {"member": "W(110)", "rev-vdW-DF2": 1.35, "r²SCAN+rVV10": 1.43, "optB88-vdW": 1.41, "RPBE": 1.42}], "agreement": {"margin": 0.05, "all methods but RPBE": {"on_each_member's_sign": {"agree": 17, "disagree": 0}, "on_each_pair's_order": {"agree": 99, "disagree": 3, "too_close_to_tell": 34}}, "all methods": {"on_each_member's_sign": {"agree": 17, "disagree": 0}, "on_each_pair's_order": {"agree": 89, "disagree": 20, "too_close_to_tell": 27}}, "r²SCAN+rVV10 against rev-vdW-DF2": {"on_each_member's_sign": {"agree": 17, "disagree": 0}, "on_each_pair's_order": {"agree": 104, "disagree": 0, "too_close_to_tell": 32}, "mean_difference": 0.0794, "mean_absolute_difference_as_percent_of_the_mean_size": 7.3, "mean_absolute_difference_in_changes_between_members_as_percent_of_their_mean_size": 27.9}, "optB88-vdW against rev-vdW-DF2": {"on_each_member's_sign": {"agree": 17, "disagree": 0}, "on_each_pair's_order": {"agree": 105, "disagree": 0, "too_close_to_tell": 31}, "mean_difference": 0.07, "mean_absolute_difference_as_percent_of_the_mean_size": 6.1, "mean_absolute_difference_in_changes_between_members_as_percent_of_their_mean_size": 16.9}, "RPBE against rev-vdW-DF2": {"on_each_member's_sign": {"agree": 17, "disagree": 0}, "on_each_pair's_order": {"agree": 94, "disagree": 12, "too_close_to_tell": 30}, "mean_difference": 0.0835, "mean_absolute_difference_as_percent_of_the_mean_size": 9.8, "mean_absolute_difference_in_changes_between_members_as_percent_of_their_mean_size": 61.3}}}]}